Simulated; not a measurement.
{"formula": "Ti4WAu3", "space_group": "P4/mmm", "property": "Bader charges", "method": {"name": "r²SCAN, with Bader's analysis of the density", "program": "our DFT code", "known_error": "In our tests on over 100 crystals, our DFT code's and VASP's mean charges of an element differed by 0.01 e in the median, and by about 0.3 e at most, in perchlorates, where our DFT code's match a calculation with all the electrons."}, "notes": ["Sites are numbered by element in the order of the structure's list, and are given only where an element's atoms differ by 0.05 e or more.", "A Bader charge is not an oxidation state: in a salt it's usually smaller, and in an alloy it also counts how the atoms share the space.", "Our own script averages the atoms' charges, and gives any maximum of the density on a bond between two like atoms of a non-metal or metalloid to those atoms.", "Electrons between the atoms, as in an electride, count as an atom's unless the density has a maximum there.", "The values leave out spin–orbit coupling.", "The remaining notes are on the crystal's structure and ground state.", "r²SCAN can give a metal moments that are too large, or that the real one lacks, and can choose the wrong order."], "caution": "The crystal's structure or ground state is in some doubt; see the notes after the results.", "structure": {"cell": {"a": 3.149, "c": 13.601}, "sites": [["Ti", "2g", 0, 0, 0.1115], ["Ti", "2g", 0, 0, 0.3697], ["W", "1c", 0.5, 0.5, 0], ["Au", "1d", 0.5, 0.5, 0.5], ["Au", "2h", 0.5, 0.5, 0.2369]], "relaxed_in": "r²SCAN", "starting_structure": "a calculated one from the Alexandria database"}, "values": {"mean_charges_e": {"Ti": 1.35, "W": -1.23, "Au": -1.39}, "charges_of_unlike_sites_e": {"Ti1": 1.3, "Ti2": 1.4}, "mean_basin_volumes_Å3": {"Ti": 10.6, "W": 21.4, "Au": 23.7}}, "ground_state": {"method": "r²SCAN", "program": "our DFT code", "energy_above_hull_meV_per_atom": 67, "magnetic_order": "ferromagnetic", "kind_of_order_is_decided_in_this_method": false}, "notes_on_the_results": {"notes": ["The remaining notes are on the crystal's structure and ground state.", "The magnetic order is undecided, since the lowest states are too close to rank with confidence."]}, "run_times": {"this_property": ["Our DFT code, r²SCAN single point with Bader charges (8 atoms, 676 k-points, spin-polarised): 2.3 min on 4 vCPUs (Intel Xeon)."]}}